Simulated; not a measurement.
{"material": "amorphous SiO₂/largely crystalline HfO₂ with an oxide layer of 75% In and 25% Sr", "family": "dipole layers between amorphous silica and largely crystalline hafnia", "design": {"dopant": "In", "codopant": "Sr", "share": 25}, "added_cations_1e14_per_cm2": {"In": 5.44, "Sr": 1.81}, "method": "Learned potentials made this structure. NEP89 quenched the two films, and PET-MAD relaxed them, and then, with every mass set to 25 u, melted the middle of the stack at 5000 K, held it at 3200 K for 4.5 ps, cooled it to 1400 K in 9 ps and then to 100 K, and relaxed it. r²SCAN at 500 eV (PAW, Γ point, dipole correction) then relaxed it for up to 12 steps, towards 0.12 eV/Å. Atoms tagged 0 stayed where the potentials put them, and those tagged 2 moved as one body. The undoped stacks' and crystalline oxides' values were calculated beforehand in the DFT code, with the same PAW files. A threshold shift is the vacuum step of a blank, which is the same stack with a layer of HfO₂, less this stack's.", "check_against_measurements": "This method missed its check: for six elements, differences between mean shifts were 0.32 V off, where 0.25 was allowed and predicting no change gives 0.44. That supports a large change's direction, and not its size. The other quantities are unchecked. No measured shift was compared for In. Measured with Sr alone, in other stacks: the most negative of five caps of unknown dose (Kirsch et al., Applied Physics Letters, 2008), whose shifts were 0.25 to 0.6 V in size (Sivasubramani et al., VLSI Symposium 2007).", "limits": "There is no silicon channel, gate metal or fixed charge, and the layer was put at the interface by hand. The potentials have no explicit long-range electrostatics. PET-MAD's energies favour large dipoles more than r²SCAN's do, so it probably exaggerates differences between layers. The slab's free faces can set its gap. The melt's height is fixed by an assumed volume for each oxide, which the added thickness mostly repeats.", "note": "This is one small glass. Its step scatters from glass to glass by 0.6 to 1.2 V, depending on the layer, so only the mean of many is a prediction. A state's shares are as the DFT code divides it among the atoms, and another division would give other shares.", "zero_of_the_shifts": "The blank only adds HfO₂ to HfO₂, which should shift nothing, yet its vacuum step lies 0.26 ± 0.05 V from that of the stack with no layer, for an unknown cause. So the zero of these shifts is unsure by about that much, and those from the blank were mostly more negative than the measured ones.", "threshold_shift_of_all_cells_V": {"mean": -0.549, "standard_error": 0.076, "cells": 127, "mean_from_the_stack_with_no_layer": -0.278}, "r2SCAN": {"vacuum_step_hafnia_less_silica_eV": -2.721, "slab_gap_eV": 1.713, "highest_filled_state_shares": {"O": 0.95, "Si": 0.04, "Hf": 0.0, "In": 0.0, "Sr": 0.01}, "lowest_empty_state_shares": {"O": 0.52, "Si": 0.01, "Hf": 0.08, "In": 0.38, "Sr": 0.01}, "threshold_shift_V": 1.55, "largest_force_left_eV_per_angstrom": 0.413, "dopants": {"In": {"effective_coordination_number": 4.44, "oxygen_bond_angstrom": 2.12, "share_of_its_oxygens_on_Si": 0.33, "share_of_its_oxygens_on_Hf": 0.57}, "Sr": {"effective_coordination_number": 5.52, "oxygen_bond_angstrom": 2.534, "share_of_its_oxygens_on_Si": 0.62, "share_of_its_oxygens_on_Hf": 0.38}}, "Si_O_Si_bridges": 44, "oxygens_on_one_Si": 8, "O_O_bonds": 0}, "structure_from_the_learned_potentials": {"cell_angstrom": [10.5, 10.5, 29.0], "elements": "O O O O O Si Si O O O O O O O Si O O Si O O O Si Si Si Si O O Si O O O Si O Si O O O O O O O Si O O O Si O Si O O Si Si O O Si O Si O O Si Si O O O Si O Si O O Si O Si Hf Hf Hf Hf Hf O O O O Hf O O Hf O Hf Hf Hf O O O O Hf O Hf O O O O O O O O O O O O O O O Hf Hf O Hf O Hf O O O Hf O Hf O O O O Hf O Hf O Hf Hf Hf O O O O O O O O O Hf In O O In O In O In Sr In O O O Sr O O O O In", "tags": "1110111100111110000111101000101100000110110110000100000100101100011000012121212121222121221112221112222122112112122122121111221111112122122122111111111111111111111", "positions_angstrom": [[1.329, 6.731, 10.9], [2.864, 10.26, 10.448], [2.147, 4.414, 9.965], [6.349, 4.383, 5.744], [6.9, 8.965, 9.305], [2.341, 5.494, 11.145], [0.818, 3.38, 12.696], [3.871, 5.922, 10.964], [3.03, 7.819, 6.096], [0.044, 4.913, 8.474], [10.273, 0.403, 9.846], [7.835, 5.749, 13.837], [7.397, 9.133, 12.032], [6.229, 5.816, 11.863], [10.419, 7.578, 11.136], [4.617, 9.996, 6.265], [5.6, 1.878, 5.75], [1.66, 4.864, 8.531], [2.139, 3.711, 7.498], [1.918, 9.339, 14.355], [5.137, 8.106, 11.053], [6.225, 5.839, 13.478], [2.619, 9.914, 8.863], [7.954, 4.515, 6.008], [5.35, 6.55, 10.717], [3.749, 8.804, 8.445], [10.024, 2.492, 7.43], [2.183, 3.877, 5.878], [5.398, 4.586, 14.048], [4.959, 3.397, 7.824], [0.229, 8.795, 12.104], [9.362, 5.773, 13.268], [3.728, 3.622, 5.448], [8.817, 10.15, 6.144], [9.662, 0.844, 5.413], [1.021, 2.878, 5.282], [1.15, 9.013, 8.443], [5.521, 0.12, 11.058], [6.17, 6.476, 9.293], [2.187, 6.271, 7.936], [1.95, 4.625, 12.501], [4.001, 0.738, 11.141], [5.723, 0.973, 8.223], [9.749, 8.203, 9.782], [3.091, 0.9, 8.167], [6.803, 7.678, 8.295], [1.872, 5.429, 5.469], [10.202, 9.527, 8.927], [5.679, 7.827, 7.126], [6.83, 1.444, 18.007], [5.149, 3.364, 6.196], [10.038, 2.383, 5.802], [9.385, 9.998, 7.646], [8.171, 4.303, 7.624], [5.798, 0.552, 6.641], [4.188, 2.088, 10.184], [9.48, 3.697, 8.372], [8.848, 3.365, 5.262], [8.784, 1.432, 11.892], [4.233, 8.568, 6.931], [6.344, 9.192, 10.861], [0.64, 2.456, 11.405], [7.244, 10.468, 6.261], [8.555, 5.945, 5.492], [9.135, 7.288, 6.211], [3.706, 1.068, 12.684], [4.413, 1.92, 8.587], [8.223, 7.359, 7.57], [0.26, 7.228, 6.389], [1.817, 6.752, 6.424], [8.934, 8.699, 5.41], [9.786, 1.722, 10.724], [1.107, 1.424, 23.302], [5.276, 4.967, 19.629], [3.701, 3.174, 22.217], [0.137, 8.446, 19.608], [8.95, 6.674, 22.194], [1.674, 1.452, 18.071], [2.585, 4.923, 21.921], [4.128, 8.512, 18.054], [7.83, 4.925, 21.909], [2.775, 3.182, 18.215], [5.072, 3.178, 23.69], [7.514, 10.168, 23.727], [6.366, 1.422, 23.313], [2.981, 3.185, 16.19], [3.702, 6.676, 22.214], [0.237, 1.461, 19.62], [8.948, 10.174, 22.193], [2.259, 3.172, 23.738], [9.164, 8.455, 18.123], [1.302, 3.25, 19.748], [6.543, 10.104, 19.746], [6.367, 4.924, 23.31], [10.316, 3.174, 23.669], [1.111, 4.921, 23.304], [2.94, 6.816, 16.092], [9.336, 3.15, 20.1], [9.183, 4.88, 18.05], [5.112, 1.43, 21.731], [5.112, 8.424, 21.73], [7.515, 6.674, 23.725], [2.257, 6.674, 23.73], [3.988, 10.178, 20.049], [7.831, 8.423, 21.906], [10.359, 1.427, 21.712], [4.014, 3.201, 20.018], [1.272, 10.177, 19.831], [10.359, 8.428, 21.714], [3.342, 10.482, 16.229], [5.874, 2.025, 15.461], [6.368, 8.421, 23.309], [8.167, 6.676, 18.159], [7.515, 3.175, 23.727], [1.111, 8.425, 23.301], [3.972, 6.661, 19.96], [3.7, 10.177, 22.213], [5.071, 10.177, 23.685], [7.364, 6.72, 16.464], [2.256, 10.175, 23.734], [5.382, 0.461, 16.47], [9.269, 6.654, 20.06], [5.495, 1.514, 19.661], [9.249, 10.175, 20.082], [10.318, 6.675, 23.668], [5.071, 6.676, 23.69], [6.532, 3.396, 19.617], [5.301, 8.472, 19.639], [8.696, 9.523, 14.855], [2.704, 6.856, 18.111], [4.263, 1.387, 18.109], [0.176, 4.953, 19.598], [8.948, 3.175, 22.194], [2.728, 10.216, 18.309], [2.583, 1.426, 21.919], [10.359, 4.922, 21.716], [5.404, 9.706, 14.855], [2.586, 8.428, 21.92], [5.109, 4.929, 21.731], [1.257, 6.713, 19.694], [10.315, 10.18, 23.667], [7.83, 1.423, 21.915], [9.417, 1.34, 18.047], [8.096, 10.275, 18.36], [4.88, 3.819, 15.783], [9.416, 6.454, 11.801], [6.718, 9.49, 17.115], [7.084, 8.309, 15.158], [6.477, 6.701, 19.292], [2.447, 0.859, 14.291], [1.544, 8.522, 17.973], [10.396, 8.728, 14.067], [1.454, 4.945, 15.272], [3.73, 8.418, 15.023], [1.303, 2.557, 14.017], [4.497, 4.694, 17.822], [10.284, 6.606, 14.342], [7.087, 0.688, 13.16], [10.017, 4.254, 13.243], [9.206, 2.941, 9.76], [5.58, 7.188, 14.166], [1.684, 4.982, 17.926], [8.184, 3.046, 18.366]]}, "structure_after_r2SCAN": {"cell_angstrom": [10.5, 10.5, 29.0], "elements": "O O O O O Si Si O O O O O O O Si O O Si O O O Si Si Si Si O O Si O O O Si O Si O O O O O O O Si O O O Si O Si O O Si Si O O Si O Si O O Si Si O O O Si O Si O O Si O Si Hf Hf Hf Hf Hf O O O O Hf O O Hf O Hf Hf Hf O O O O Hf O Hf O O O O O O O O O O O O O O O Hf Hf O Hf O Hf O O O Hf O Hf O O O O Hf O Hf O Hf Hf Hf O O O O O O O O O Hf In O O In O In O In Sr In O O O Sr O O O O In", "tags": "1110111100111110000111101000101100000110110110000100000100101100011000012121212121222121221112221112222122112112122122121111221111112122122122111111111111111111111", "positions_angstrom": [[1.511, 6.799, 10.912], [2.877, 10.259, 10.462], [2.192, 4.434, 9.952], [6.349, 4.383, 5.744], [6.988, 8.896, 9.377], [2.436, 5.492, 11.13], [0.918, 3.322, 12.644], [3.994, 5.82, 11.007], [3.03, 7.819, 6.096], [0.044, 4.913, 8.474], [10.312, 0.403, 9.824], [8.035, 5.768, 13.657], [7.37, 9.133, 12.161], [6.477, 5.764, 11.62], [10.563, 7.602, 11.131], [4.617, 9.996, 6.265], [5.6, 1.878, 5.75], [1.66, 4.864, 8.531], [2.139, 3.711, 7.498], [2.276, 9.454, 14.251], [5.212, 8.012, 11.071], [6.447, 5.742, 13.227], [2.615, 9.912, 8.867], [7.954, 4.515, 6.008], [5.426, 6.474, 10.636], [3.749, 8.804, 8.445], [10.024, 2.492, 7.43], [2.183, 3.877, 5.878], [5.728, 4.368, 13.646], [4.959, 3.397, 7.824], [0.284, 8.795, 12.149], [9.592, 5.751, 13.195], [3.728, 3.622, 5.448], [8.817, 10.15, 6.144], [9.662, 0.844, 5.413], [1.021, 2.878, 5.282], [1.15, 9.013, 8.443], [5.542, 0.037, 10.951], [6.136, 6.442, 9.183], [2.187, 6.271, 7.936], [2.033, 4.595, 12.461], [4.043, 0.723, 11.103], [5.723, 0.973, 8.223], [9.804, 8.213, 9.818], [3.087, 0.902, 8.179], [6.803, 7.678, 8.295], [1.872, 5.429, 5.469], [10.202, 9.527, 8.927], [5.679, 7.827, 7.126], [7.483, 1.372, 17.455], [5.149, 3.364, 6.196], [10.038, 2.383, 5.802], [9.385, 9.998, 7.646], [8.171, 4.303, 7.624], [5.798, 0.552, 6.641], [4.24, 2.08, 10.173], [9.48, 3.697, 8.372], [8.848, 3.365, 5.262], [8.87, 1.394, 11.88], [4.233, 8.568, 6.931], [6.378, 9.124, 10.897], [0.734, 2.418, 11.346], [7.244, 10.468, 6.261], [8.555, 5.945, 5.492], [9.135, 7.288, 6.211], [3.97, 1.126, 12.665], [4.416, 1.923, 8.568], [8.223, 7.359, 7.57], [0.26, 7.228, 6.389], [1.817, 6.752, 6.424], [8.934, 8.699, 5.41], [9.85, 1.715, 10.703], [1.801, 1.426, 22.816], [5.916, 4.998, 19.149], [4.395, 3.176, 21.731], [0.742, 8.396, 19.137], [9.644, 6.676, 21.708], [2.282, 1.392, 17.663], [3.279, 4.925, 21.436], [4.617, 8.436, 17.642], [8.524, 4.927, 21.423], [3.366, 3.125, 17.863], [5.766, 3.18, 23.204], [8.208, 10.17, 23.241], [7.06, 1.424, 22.827], [3.424, 2.984, 15.768], [4.396, 6.678, 21.728], [0.846, 1.416, 19.149], [9.642, 10.176, 21.707], [2.952, 3.174, 23.252], [9.774, 8.431, 17.661], [1.925, 3.203, 19.348], [7.293, 10.247, 19.488], [7.061, 4.926, 22.824], [11.01, 3.176, 23.183], [1.805, 4.924, 22.818], [3.333, 6.767, 15.716], [9.952, 3.157, 19.585], [9.792, 4.874, 17.462], [5.805, 1.432, 21.246], [5.806, 8.426, 21.244], [8.209, 6.676, 23.239], [2.951, 6.676, 23.245], [4.694, 10.162, 19.567], [8.525, 8.425, 21.42], [11.052, 1.429, 21.226], [4.671, 3.219, 19.58], [1.905, 10.143, 19.455], [11.053, 8.43, 21.228], [3.911, 10.461, 15.943], [6.322, 1.962, 15.102], [7.062, 8.424, 22.823], [8.754, 6.685, 17.54], [8.209, 3.177, 23.241], [1.804, 8.427, 22.816], [4.62, 6.61, 19.496], [4.394, 10.179, 21.727], [5.765, 10.179, 23.199], [7.842, 6.957, 15.958], [2.95, 10.177, 23.248], [5.948, 0.374, 16.149], [9.903, 6.623, 19.55], [6.21, 1.532, 19.206], [9.91, 10.177, 19.574], [11.011, 6.677, 23.182], [5.765, 6.678, 23.204], [7.181, 3.411, 19.014], [6.058, 8.571, 19.023], [9.064, 9.512, 14.987], [3.291, 6.81, 17.72], [4.89, 1.412, 17.717], [0.762, 4.928, 19.106], [9.642, 3.177, 21.708], [3.327, 10.14, 17.966], [3.277, 1.428, 21.433], [11.053, 4.924, 21.23], [5.884, 9.653, 14.588], [3.28, 8.43, 21.435], [5.803, 4.931, 21.245], [1.884, 6.673, 19.274], [11.009, 10.182, 23.181], [8.524, 1.426, 21.43], [10.047, 1.305, 17.558], [8.732, 10.217, 17.896], [5.321, 3.728, 15.456], [9.617, 6.402, 11.72], [6.961, 9.326, 17.27], [7.52, 8.31, 14.293], [7.121, 6.674, 18.758], [2.802, 1.053, 14.36], [2.097, 8.499, 17.558], [10.795, 8.784, 14.146], [1.792, 4.93, 15.047], [4.109, 8.432, 14.737], [1.411, 2.526, 13.962], [5.002, 4.668, 17.374], [10.533, 6.583, 14.246], [6.818, 1.152, 12.78], [10.126, 4.199, 13.189], [9.238, 2.944, 9.773], [5.762, 7.058, 13.913], [2.246, 4.902, 17.533], [8.838, 3.016, 17.793]]}, "run_times": ["melt and quench of 2 cells with the learned potential PET-MAD, 64 runs (163 atoms): 2,027 to 4,912 s each on 4 vCPUs (AMD EPYC, Intel Xeon).", "r²SCAN relaxation, 127 runs (163 atoms): 136 to 1,043 s each on 16 vCPUs (AMD EPYC, Intel Xeon).", "HSE06 single point, 4 runs (163 atoms): 420 to 833 s each on 16 vCPUs (AMD EPYC, Intel Xeon)."]}